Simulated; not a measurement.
{"material": "amorphous Hf₅₉Ti₂₉Y₁₂ oxide", "nominal_atomic_percent": {"Hf": 20.07, "O": 65.99, "Ti": 9.86, "Y": 4.08}, "how_its_cells_were_made": "The learned potential PET-MAD-S 1.6 cooled 6 melts of about 100 atoms (starting temperature 4000 to 4500 K) at 91 to 260 K/ps, with its pressure corrected to DFT's, to 45% of their starting temperature, and then to 300 K in a few ps. VASP, in r²SCAN+rVV10 without spin, then relaxed each glass's atoms and volume at 0 K. Springs kept the hot anions from pairing. So fast a quench leaves more disorder than a real glass has, and the composition may really crystallise or unmix.", "cells": 6, "density": {"method": "The volume that VASP's r²SCAN+rVV10 gave after the learned potential's quench.", "known_error": "It was 4% from the measured density (root mean square) in 45 oxide glasses and dense films.", "g_per_cm3": 7.54}, "thermal_conductivity": {"method": "Calculated by the harmonic theory of Allen and Feldman, in r²SCAN+rVV10 without spin, by our plane-wave PAW DFT code. That relaxed each cell's atoms again at its volume, to 0.003 eV/Å, and found its force constants by perturbation theory, at 500 eV and Γ. They were interpolated to 4×4×4 wavevectors, with the long-ranged forces of the Born charges. A mode's diffusivity sums its couplings to the others by the heat flux, and we gave that sum's delta function a Gaussian's standard deviation of 1.2 meV, which is four spacings of the lower half of the modes. The modes have Bose–Einstein statistics, and the structure is frozen at every temperature. Anharmonicity, the long free paths of sound waves, any electrons' heat and a film's interfaces are left out.", "known_error": "It usually reads low, and it failed its check on films. For about 55 bulk oxide glasses at room temperature, it gave a median 0.8 of the measured value, and 0.65 to 1.1 for eight in ten. About a quarter of those were measured as diffusivities, which we multiplied by our own heat capacities. For 19 oxide and nitride films the median was 0.8 too, but that range was 0.5 to 1.6, and it predicted the changes between one laboratory's films no better than assuming none. In–Zn and In–Ga–Zn oxides read 0.45 to 0.75, and no oxide of Hf or Zr could be checked. Other temperatures are nearly unchecked, and the cold values can be much lower still, as Si₃N₄'s was at 100 K.", "numerical_tests": "In tests on three to fourteen oxide cells each, other k-points, a higher cutoff or HSE06 moved the value at 300 K by under 2%. Twice the atoms moved Al₂O₃'s by 2%, and SiO₂'s by −1 ± 8%. VASP's force constants, with our own sum, agreed within 3% in two cells.", "at_300_k_w_per_m_k": 0.871, "its_standard_error_over_the_cells": 0.02, "by_cell_at_300_k_w_per_m_k": {"1": 0.908, "2": 0.882, "3": 0.802, "4": 0.907, "5": 0.891, "6": 0.834}, "thermal_diffusivity_at_300_k_mm2_per_s": 0.338, "by_temperature_w_per_m_k": {"100 K": 0.4, "150 K": 0.571, "200 K": 0.703, "250 K": 0.801, "300 K": 0.871, "400 K": 0.959, "500 K": 1.01, "600 K": 1.04}}, "minimum_thermal_conductivity": {"method": "Cahill and Pohl's formula, for comparison, with the speeds of sound from Voigt's averages of VASP's r²SCAN+rVV10 elastic constants. For those a learned potential proposed how the ions follow a strain.", "known_error": "For about 75 oxides and nitrides, the value at 300 K was a median 1.0 times the measured one, and 0.7 to 1.6 for eight in ten. Such cells' Young's moduli average about a fifth under the measured ones, so the speeds are probably a tenth low.", "longitudinal_and_transverse_speeds_km_per_s": [5.12, 2.7], "at_300_k_w_per_m_k": 0.99, "at_high_temperature_w_per_m_k": 1.1}, "thermodynamics": {"method": "Our harmonic sums over the same r²SCAN+rVV10 modes of our DFT code, at constant volume.", "known_error": "They weren't checked against measurements. They leave out anharmonicity, expansion, the glass transition and the configurational entropy.", "heat_capacity_j_per_g_k": {"100 K": 0.136, "150 K": 0.209, "200 K": 0.266, "250 K": 0.31, "300 K": 0.342, "400 K": 0.382, "500 K": 0.405, "600 K": 0.419}, "vibrational_entropy_at_300_k_j_per_k_and_mole_of_atoms": 19.3, "zero_point_energy_mev_per_atom": 69.4}, "vibrations": {"method": "Our sums over the same harmonic r²SCAN+rVV10 modes and Allen–Feldman diffusivities of our DFT code, with the cells pooled. A participation ratio is 1 where all atoms share a mode's energy equally.", "known_error": "They weren't checked against measurements. In four cells of various glasses, VASP's wavenumbers agreed within about 5 cm⁻¹ (root mean square). So small a cell describes the lowest band poorly, and overstates a localised mode's participation ratio.", "columns": ["per cent of the modes", "their mean diffusivity in mm²/s", "per cent of the conductivity at 300 K", "their mean participation ratio at Γ", "per cent of the infrared intensity at Γ, by the Born charges of every cell"], "by_wavenumber_per_cm": {"0 to 50": [1.5, 0.871, 5.1, 0.14, 0.1], "50 to 100": [7.0, 0.484, 13.3, 0.21, 0.7], "100 to 150": [9.3, 0.374, 13.3, 0.25, 1.4], "150 to 200": [8.3, 0.333, 10.3, 0.33, 3.6], "200 to 250": [7.8, 0.281, 7.9, 0.38, 6.7], "250 to 300": [7.7, 0.292, 7.8, 0.38, 9.8], "300 to 350": [7.5, 0.305, 7.4, 0.39, 12.1], "350 to 400": [7.4, 0.317, 7.1, 0.39, 14.0], "400 to 450": [7.3, 0.318, 6.6, 0.37, 11.9], "450 to 500": [7.5, 0.314, 6.1, 0.36, 10.0], "500 to 550": [6.6, 0.289, 4.6, 0.33, 7.5], "550 to 600": [5.7, 0.283, 3.5, 0.31, 7.4], "600 to 650": [4.4, 0.29, 2.5, 0.31, 5.6], "650 to 700": [3.2, 0.289, 1.6, 0.28, 3.1], "700 to 750": [3.3, 0.277, 1.4, 0.26, 2.4], "750 to 800": [3.1, 0.235, 1.0, 0.2, 2.0], "800 to 850": [1.8, 0.173, 0.4, 0.11, 1.2], "850 to 900": [0.5, 0.064, 0.0, 0.05, 0.4], "900 to 950": [0.1, 0.052, 0.0, 0.02, 0.1]}}, "dielectric_response": {"method": "Perturbation theory in r²SCAN+rVV10 by our DFT code, on a shifted 2×2×2 mesh, with the ions' part from the harmonic modes at Γ. One soft mode can dominate that part in a cell, so these are medians over every cell.", "known_error": "These weren't themselves checked against measurements. In 356 oxide cells both constants were a median 2% above those of a method in VASP, whose static constant erred by about 25% against measured oxides. That one was 1.6 to 1.8 times too high for five of nine films with much La or Zr, and only 0.4 to 0.6 of the four highest measured constants, those of Nb₂O₅, SrTa₂O₆, LaLuO₃ and a bismuth borate.", "electronic_dielectric_constant": 4.73, "static_dielectric_constant": 20.9, "mean_born_charges_e": {"Hf": 5.08, "O": -2.52, "Ti": 4.73, "Y": 4.08}}, "notes_on_the_results": {"remarks": ["1 of the 6 melts showed Bragg peaks at first, and ended amorphous only when cooled again, faster."]}, "run_times": ["r²SCAN+rVV10 relaxation, perturbation theory with a field and Allen–Feldman sums in our DFT code, 6 runs (97 to 100 atoms): 700 to 905 s each on 16 vCPUs (AMD EPYC, Intel Xeon)."]}